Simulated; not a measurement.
{"formula": "KBPO4F", "space_group": "Cc", "property": "orbital make-up of the electronic states", "method": {"name": "r²SCAN, with Löwdin's projections of the states", "program": "our DFT code", "known_error": "In our tests on 61 crystals, our DFT code and VASP agreed within 0.05 eV on a centre and 1 point on a share nine times in ten, but another choice of orbitals often changes a share by 10 to 60% of itself, and typically moves a centre by 0.1 eV, or by 0.3 for an early metal's d and 0.7 for a metal's p."}, "notes": ["Our DFT code projects the states on free atoms' orbitals, made orthogonal by Löwdin's method, and our own script averages over energy, so counts and shares are approximate.", "A shell's centre is the mean energy of the middle 80% of its filled states, over all its element's atoms, and its marks are the means around their 10% and 90% points. Its count includes its share of the bonds, so a formally empty shell has one too.", "What a shell has below the lowest energy that is counted, as in the 2s bands of N, O and F, is left out, so its count can be short.", "Energies are from the valence-band top, and states are counted down to −12 eV, or −17 for K 3p. A shell may have gaps between its marks, so its centre is a mean and needn't be a level. Weight in a distant band can pull a mark far out, and the centre too.", "The shares of the highest filled and the lowest empty state are means over any states that are degenerate with them. Those within 0.3 eV can differ, since a flatter band nearby can outweigh that state.", "The remaining notes are on the crystal's structure and ground state.", "The gap in r²SCAN is typically 20 to 30% too narrow, by our tests."], "caution": "Some of these results are doubtful; see the notes after them.", "structure": {"cell": {"a": 4.303, "b": 7.906, "c": 12.104, "beta": 90.33}, "sites": [["K", "4a", 0, 0.1511, 0], ["B", "4a", 0.096, 0.1602, 0.6992], ["P", "4a", 0.089, 0.4832, 0.7798], ["O", "4a", 0.2401, 0.3203, 0.7312], ["O", "4a", 0.3383, 0.0315, 0.6915], ["O", "4a", 0.3538, 0.3824, 0.2774], ["O", "4a", 0.4724, 0.0308, 0.3946], ["F", "4a", 0.4706, 0.3261, 0.0907]], "relaxed_in": "r²SCAN", "starting_structure": "a calculated one from the Materials Cloud three-dimensional crystals database, as copied in the data set Massive Atomic Diversity"}, "values": {"filled_shells": {"K 3p": {"electrons_per_atom": 6.0, "centre_eV": -10.35, "lower_mark_eV": -10.4, "upper_mark_eV": -10.3}, "B 2p": {"electrons_per_atom": 1.0, "centre_eV": -6.38, "lower_mark_eV": -8.8, "upper_mark_eV": -3.3}, "P 3p": {"electrons_per_atom": 1.1, "centre_eV": -5.21, "lower_mark_eV": -8.4, "upper_mark_eV": -1.7}, "O 2p": {"electrons_per_atom": 5.0, "centre_eV": -2.66, "lower_mark_eV": -7.7, "upper_mark_eV": -0.2}, "F 2p": {"electrons_per_atom": 5.6, "centre_eV": -3.67, "lower_mark_eV": -6.2, "upper_mark_eV": -1.9}}, "shares_within_0.3_eV_of_the_valence_band_top_percent": {"O 2p": 95, "F 2p": 1, "P 3p": 1, "the rest": 2}, "shares_within_0.3_eV_of_the_conduction_band_bottom_percent": {"O 2p": 2, "P 3p": 1, "the rest": 97}, "shares_of_the_highest_filled_state_percent": {"O 2p": 95, "F 2p": 1, "P 3p": 1, "the rest": 2}, "shares_of_the_lowest_empty_state_percent": {"O 2p": 1, "the rest": 98}}, "ground_state": {"method": "r²SCAN", "program": "our DFT code", "energy_above_hull_meV_per_atom": 0, "magnetic_order": "none"}, "notes_on_the_results": {"notes": ["The highest energy at which K 3p holds most of the states is −10.18 eV, with no empty range between that and the next filled states.", "The rest of the states lies in shells that aren't named, such as most elements' outer s, or in no orbital, as between the atoms. At the conduction-band bottom it is so large that the named shells are a poor description. Most metals' empty p shells aren't projected on, so their neighbours' counts and shares take in part of that weight.", "The remaining notes are on the crystal's structure and ground state.", "An estimate puts this formula's other structure higher. It rests on a stored DFT result in VASP's r²SCAN, shifted by a fit to the scale of our DFT code's r²SCAN. Only the shift depends on a structure that a learned potential relaxed."]}, "run_times": {"this_property": ["Our DFT code, r²SCAN single point with density of states (16 atoms, 147 k-points, 1,125-point k-mesh for the density of states): 58 s on 16 vCPUs (AMD EPYC)."]}}